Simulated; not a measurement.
{"series": "A metal's adatom takes a ligand from the terrace and desorbs (the metal and its face: Al on RuAl(110); the atoms of that element that it already has: 1; its other ligands, which are O atoms: 0; the atoms of that element on the cell's terrace: 1)", "what_changes": "the element that it takes", "about": "These values are gathered from the members' own records, and the series may have further members that aren't given here. A pair of members is compared in the methods that have both. The methods disagree on it if two put it in opposite orders, each by more than any stated margin, and it's otherwise too close to tell if one is within that margin. Signs are counted likewise. A percentage is null where the mean size is within the margin. Agreement between methods doesn't show that they're right.", "quantities": [{"quantity": "the barrier to the ligand's uptake, from the lowest earlier minimum, in eV", "methods_and_checks": ["Plane-wave PAW DFT on slabs in the DFT code, with no zero-point terms. A learned potential proposed the structures, r²SCAN+rVV10 converged them, and any other method is a single point on those. This sort of step hasn't been checked against measurements. In a related check of 14 measured bonds of H, O, Cl and I atoms to metals, r²SCAN+rVV10 overbound by a mean 12% (28% in the four with a halogen), where RPBE erred by 5%. RPBE has no dispersion term, so can put a state that dispersion binds, as it does a large adsorbed molecule, far too high. The methods' agreement is therefore also counted without it. Each member's path starts from just one arrangement. So a difference of several tenths of an eV, or as much as a barrier itself, may only reflect the side from which the ligand comes, or a missed path."], "members": [{"member": "F", "note": "Its own record lists a doubt.", "r²SCAN+rVV10": 0.09, "rev-vdW-DF2": 0.0, "RPBE": -0.04}, {"member": "Cl", "note": "Its own record lists a doubt.", "r²SCAN+rVV10": 0.41, "rev-vdW-DF2": 0.4, "RPBE": 0.31}, {"member": "Br", "note": "Its own record lists a doubt. The barrier's saddle is that of the approach across the terrace, with the new bond's atoms still 4.3 Å apart.", "r²SCAN+rVV10": 0.44, "rev-vdW-DF2": 0.44, "RPBE": 0.4}], "agreement": {"margin": 0.03, "all methods but RPBE": {"on_each_member's_sign": {"agree": 2, "disagree": 0, "too_close_to_tell": 1}, "on_each_pair's_order": {"agree": 2, "disagree": 0, "too_close_to_tell": 1}}, "all methods": {"on_each_member's_sign": {"agree": 2, "disagree": 1}, "on_each_pair's_order": {"agree": 2, "disagree": 0, "too_close_to_tell": 1}}, "rev-vdW-DF2 against r²SCAN+rVV10": {"on_each_member's_sign": {"agree": 2, "disagree": 0, "too_close_to_tell": 1}, "on_each_pair's_order": {"agree": 2, "disagree": 0, "too_close_to_tell": 1}, "mean_difference": -0.0333, "mean_absolute_difference_as_percent_of_the_mean_size": 10.6, "mean_absolute_difference_in_changes_between_members_as_percent_of_their_mean_size": 25.7}, "RPBE against r²SCAN+rVV10": {"on_each_member's_sign": {"agree": 2, "disagree": 1}, "on_each_pair's_order": {"agree": 2, "disagree": 0, "too_close_to_tell": 1}, "mean_difference": -0.09, "mean_absolute_difference_as_percent_of_the_mean_size": 28.7, "mean_absolute_difference_in_changes_between_members_as_percent_of_their_mean_size": 25.7}}}, {"quantity": "the reaction energy of the ligand's uptake, to the lowest adsorbed product found, in eV", "methods_and_checks": ["Plane-wave PAW DFT on slabs in the DFT code, with no zero-point terms. A learned potential proposed the structures, r²SCAN+rVV10 converged them, and any other method is a single point on those. This sort of step hasn't been checked against measurements. In a related check of 14 measured bonds of H, O, Cl and I atoms to metals, r²SCAN+rVV10 overbound by a mean 12% (28% in the four with a halogen), where RPBE erred by 5%. RPBE has no dispersion term, so can put a state that dispersion binds, as it does a large adsorbed molecule, far too high. The methods' agreement is therefore also counted without it."], "members": [{"member": "F", "note": "Its own record lists a doubt.", "r²SCAN+rVV10": -0.34, "rev-vdW-DF2": -0.46, "RPBE": -0.53}, {"member": "Cl", "note": "Its own record lists a doubt.", "r²SCAN+rVV10": 0.27, "rev-vdW-DF2": 0.27, "RPBE": 0.12}, {"member": "Br", "note": "Its own record lists a doubt.", "r²SCAN+rVV10": 0.41, "rev-vdW-DF2": 0.44, "RPBE": 0.32}], "agreement": {"margin": 0.03, "all methods but RPBE": {"on_each_member's_sign": {"agree": 3, "disagree": 0}, "on_each_pair's_order": {"agree": 3, "disagree": 0}}, "all methods": {"on_each_member's_sign": {"agree": 3, "disagree": 0}, "on_each_pair's_order": {"agree": 3, "disagree": 0}}, "rev-vdW-DF2 against r²SCAN+rVV10": {"on_each_member's_sign": {"agree": 3, "disagree": 0}, "on_each_pair's_order": {"agree": 3, "disagree": 0}, "mean_difference": -0.03, "mean_absolute_difference_as_percent_of_the_mean_size": 14.7, "mean_absolute_difference_in_changes_between_members_as_percent_of_their_mean_size": 20.0}, "RPBE against r²SCAN+rVV10": {"on_each_member's_sign": {"agree": 3, "disagree": 0}, "on_each_pair's_order": {"agree": 3, "disagree": 0}, "mean_difference": -0.143, "mean_absolute_difference_as_percent_of_the_mean_size": 42.2, "mean_absolute_difference_in_changes_between_members_as_percent_of_their_mean_size": 13.3}}}, {"quantity": "the desorption energy of the lowest adsorbed product found, in eV", "methods_and_checks": ["Plane-wave PAW DFT on slabs in the DFT code, with no zero-point terms. A learned potential proposed the structures, r²SCAN+rVV10 converged them, and any other method is a single point on those. This sort of step hasn't been checked against measurements. In a related check of 14 measured bonds of H, O, Cl and I atoms to metals, r²SCAN+rVV10 overbound by a mean 12% (28% in the four with a halogen), where RPBE erred by 5%. RPBE has no dispersion term, so can put a state that dispersion binds, as it does a large adsorbed molecule, far too high. The methods' agreement is therefore also counted without it."], "members": [{"member": "F", "note": "Its own record lists a doubt.", "r²SCAN+rVV10": 3.41, "rev-vdW-DF2": 3.17, "RPBE": 2.59}, {"member": "Cl", "note": "Its own record lists a doubt.", "r²SCAN+rVV10": 3.68, "rev-vdW-DF2": 3.41, "RPBE": 2.67}, {"member": "Br", "note": "Its own record lists a doubt.", "r²SCAN+rVV10": 3.83, "rev-vdW-DF2": 3.53, "RPBE": 2.72}], "agreement": {"margin": 0.03, "all methods but RPBE": {"on_each_member's_sign": {"agree": 3, "disagree": 0}, "on_each_pair's_order": {"agree": 3, "disagree": 0}}, "all methods": {"on_each_member's_sign": {"agree": 3, "disagree": 0}, "on_each_pair's_order": {"agree": 3, "disagree": 0}}, "rev-vdW-DF2 against r²SCAN+rVV10": {"on_each_member's_sign": {"agree": 3, "disagree": 0}, "on_each_pair's_order": {"agree": 3, "disagree": 0}, "mean_difference": -0.27, "mean_absolute_difference_as_percent_of_the_mean_size": 7.4, "mean_absolute_difference_in_changes_between_members_as_percent_of_their_mean_size": 14.3}, "RPBE against r²SCAN+rVV10": {"on_each_member's_sign": {"agree": 3, "disagree": 0}, "on_each_pair's_order": {"agree": 3, "disagree": 0}, "mean_difference": -0.98, "mean_absolute_difference_as_percent_of_the_mean_size": 26.9, "mean_absolute_difference_in_changes_between_members_as_percent_of_their_mean_size": 69.0}}}, {"quantity": "the reaction energy, to the product in the gas, in eV", "methods_and_checks": ["Plane-wave PAW DFT on slabs in the DFT code, with no zero-point terms. A learned potential proposed the structures, r²SCAN+rVV10 converged them, and any other method is a single point on those. This sort of step hasn't been checked against measurements. In a related check of 14 measured bonds of H, O, Cl and I atoms to metals, r²SCAN+rVV10 overbound by a mean 12% (28% in the four with a halogen), where RPBE erred by 5%. RPBE has no dispersion term, so can put a state that dispersion binds, as it does a large adsorbed molecule, far too high. The methods' agreement is therefore also counted without it."], "members": [{"member": "F", "note": "Its own record lists a doubt.", "r²SCAN+rVV10": 3.07, "rev-vdW-DF2": 2.71, "RPBE": 2.06}, {"member": "Cl", "note": "Its own record lists a doubt.", "r²SCAN+rVV10": 3.95, "rev-vdW-DF2": 3.68, "RPBE": 2.78}, {"member": "Br", "note": "Its own record lists a doubt.", "r²SCAN+rVV10": 4.24, "rev-vdW-DF2": 3.97, "RPBE": 3.04}], "agreement": {"margin": 0.03, "all methods but RPBE": {"on_each_member's_sign": {"agree": 3, "disagree": 0}, "on_each_pair's_order": {"agree": 3, "disagree": 0}}, "all methods": {"on_each_member's_sign": {"agree": 3, "disagree": 0}, "on_each_pair's_order": {"agree": 3, "disagree": 0}}, "rev-vdW-DF2 against r²SCAN+rVV10": {"on_each_member's_sign": {"agree": 3, "disagree": 0}, "on_each_pair's_order": {"agree": 3, "disagree": 0}, "mean_difference": -0.3, "mean_absolute_difference_as_percent_of_the_mean_size": 8.0, "mean_absolute_difference_in_changes_between_members_as_percent_of_their_mean_size": 7.7}, "RPBE against r²SCAN+rVV10": {"on_each_member's_sign": {"agree": 3, "disagree": 0}, "on_each_pair's_order": {"agree": 3, "disagree": 0}, "mean_difference": -1.13, "mean_absolute_difference_as_percent_of_the_mean_size": 30.0, "mean_absolute_difference_in_changes_between_members_as_percent_of_their_mean_size": 16.2}}}]}